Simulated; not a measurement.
{"formula": "Ca2CuIn8", "space_group": "P4/mmm", "property": "optical response and colour of a metal", "method": {"name": "r²SCAN", "program": "dft", "known_error": "In our tests on 21 metals, its reflectance near 633 nm missed the measured one by 4 percentage points in the median, but by 19 to 28 in copper, TiN and AuAl₂, and in an earlier test by 38 in VN."}, "notes": ["The spectrum is that of independent particles, without local fields or spin–orbit coupling. The free electrons' damping isn't calculated, but taken as 0.1 eV. The transitions between bands are smeared by 0.1 eV, and their lifetimes, which would smooth peaks and dips, are left out.", "A reflectance is a flat surface's at normal incidence, and the colour is that of its mirror reflection in daylight. They and ε are means over polarisations. The film is free-standing and has that mean ε, and the sunlight is AM1.5G. The sphere is far smaller than the wavelength, and a value for a range is a mean over photon energy.", "The lowest plasmon is taken as the first energy at which ε₁ rises through zero with an ε₂ under 2, or under 5 if that zero is sharp. The strongest peak of energy loss can lie far higher. Over 8 eV ε₁ often grazes zero, so the plasmon can be many eV wide, and another zero could have counted. Its energy hasn't been tested against measurement."], "values": {"unscreened_plasma_energy_of_free_electrons_eV": 5.98, "least_unscreened_plasma_energy_over_polarisations_eV": 5.15, "polarisation_of_plasmon_and_onset": "across c", "lowest_plasmon_eV": 11.54, "interband_onset_eV": null, "reflectance_percent": {"450 nm": 76, "550 nm": 78, "633 nm": 80, "650 nm": 80}, "permittivity_at_633_nm": {"ε1": -25, "ε2": 19}, "interband_ε2": {"0.5 eV": 110, "0.75 eV": 83, "1 eV": 49, "1.25 eV": 44, "1.5 eV": 41, "2 eV": 18, "3 eV": 6.9, "5 eV": 4.3}, "plasmonic_quality_−ε1/ε2_at_633_nm": 1.3, "colour_CIELAB": {"L*": 91, "a*": 0, "b*": 1, "C*": 1}, "sunlight_absorbed_by_an_opaque_piece_percent": 21, "daylight_through_a_10_nm_film_percent": 20, "width_of_hyperbolic_range_eV": 0.0, "absorption_of_a_small_sphere_in_water_um2_per_um3": {"400 to 700 nm": 11, "700 to 1350 nm": 2.3}, "mean_interband_ε2_from_800_to_2500_nm": 63}, "structure": {"cell": {"a": 4.697, "c": 12.119}, "sites": [["Ca", "2g", 0, 0, 0.309], ["Cu", "1a", 0, 0, 0], ["In", "2e", 0, 0.5, 0.5], ["In", "2h", 0.5, 0.5, 0.3031], ["In", "4i", 0, 0.5, 0.1233]], "relaxed_in": "r²SCAN", "starting_structure": "a calculated one from the Alexandria database"}, "ground_state": {"method": "r²SCAN", "program": "dft", "energy_above_hull_meV_per_atom": 30, "magnetic_order": "none"}, "notes_on_the_results": {"notes": ["The free electrons' plasma energy is 5.98 eV (6.4 across c and 5.2 along c). The plasmon is given for light polarised across c, where the crystal conducts best. With the transitions between bands, the lowest plasmon lies at 11.54 eV, where that polarisation's ε₁ rises through zero and ε₂, with the free electrons' part, is 0.20.", "For light polarised across c, the ε₂ of the transitions between bands is already over 1 at 0.3 eV, the lowest energy that is looked at, so no onset is given. A clear window, in which it stays under 1 just above the plasmon, is looked for only where the plasmon lies under 5 eV.", "The absorption of a small sphere of it in water has no strong, clear peak between 0.5 and 5 eV, but rises to 117 μm² per μm³ by 5 eV. The sphere's plasmon needs ε₁ near −3.5 and a small ε₂."]}, "run_times": {"this_property": ["r²SCAN single point with independent-particle optics (11 atoms, 256 k-points, 128-point k-mesh for the optics, 159 bands, k·p interpolation between the k-points): 2.2 min on 4 vCPUs (AMD EPYC)."]}}